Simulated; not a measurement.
{"formula": "BaIrCuZn", "space_group": "R3m", "property": "orbital make-up of the electronic states", "method": {"name": "r²SCAN, with Löwdin's projections of the states", "program": "our DFT code", "known_error": "In our tests on 61 crystals, our DFT code and VASP agreed within 0.05 eV on a centre and 1 point on a share nine times in ten, but another choice of orbitals often changes a share by 10 to 60% of itself, and typically moves a centre by 0.1 eV, or by 0.3 for an early metal's d and 0.7 for a metal's p."}, "notes": ["Our DFT code projects the states on free atoms' orbitals, made orthogonal by Löwdin's method, and our own script averages over energy, so counts and shares are approximate.", "A shell's centre is the mean energy of the middle 80% of its filled states, over all its element's atoms, and its marks are the means around their 10% and 90% points. Its count includes its share of the bonds, so a formally empty shell has one too.", "In our tests against measurement (in arXiv:1505.05245 and arXiv:2007.11150), r²SCAN put the d states of Zn and Cd 1.6 to 3.2 eV too high.", "Energies are from the Fermi level, and states are counted down to −12 eV, or −17 for Ba 5p and Zn 3d. A shell may have gaps between its marks, so its centre is a mean and needn't be a level. Weight in a distant band can pull a mark far out, and the centre too.", "Densities of states are of both spins, and are converged to about 5%, except beside narrow peaks and in dips. Those at the Fermi level are averaged over about 0.1 eV, so beside a steep edge they take in its tail.", "The rest of the states lies in shells that aren't named, such as most elements' outer s, or in no orbital, as between the atoms. Most metals' empty p shells aren't projected on, so their neighbours' counts and shares take in part of that weight.", "The empty d shell of Ba is projected on for the shares, and not for the counts.", "The d shell of Ba is wide enough to take in part of the neighbours' states, so its weight at the Fermi level can be too high.", "These states are calculated without spin–orbit coupling, which would split Ba 5p and Ir 5d."], "values": {"filled_shells": {"Ba 5p": {"electrons_per_atom": 6.0, "centre_eV": -13.83, "lower_mark_eV": -14.0, "upper_mark_eV": -13.7}, "Ir 5d": {"electrons_per_atom": 8.7, "centre_eV": -2.13, "lower_mark_eV": -4.2, "upper_mark_eV": -0.9}, "Cu 3d": {"electrons_per_atom": 9.8, "centre_eV": -3.03, "lower_mark_eV": -3.9, "upper_mark_eV": -1.6}, "Zn 3d": {"electrons_per_atom": 10.0, "centre_eV": -7.22, "lower_mark_eV": -7.5, "upper_mark_eV": -6.8}}, "states_at_the_fermi_level_per_eV_per_atom": 0.5, "mean_states_per_eV_per_atom_in_ranges_from_the_fermi_level": {"−1.5 to 0 eV": 0.72, "−0.3 to 0 eV": 0.51, "0 to 0.3 eV": 0.43, "0 to 1.5 eV": 0.54}, "shares_at_the_fermi_level_percent": {"Ir 5d": 33, "Ba 5d": 23, "Cu 3d": 7, "Zn 3d": 1, "the rest": 36}, "states_at_the_fermi_level_per_eV_per_atom_of_its_element": {"Ba 5d": 0.46, "Ir 5d": 0.67, "Cu 3d": 0.15, "Zn 3d": 0.022}}, "structure": {"cell": {"a": 4.366, "c": 16.528}, "sites": [["Ba", "3a", 0, 0, 0], ["Ir", "3a", 0, 0, 0.1863], ["Cu", "3a", 0, 0, 0.8187], ["Zn", "3a", 0, 0, 0.5094]], "relaxed_in": "r²SCAN", "starting_structure": "a calculated one from the Alexandria database"}, "ground_state": {"method": "r²SCAN", "program": "our DFT code", "energy_above_hull_meV_per_atom": 37, "magnetic_order": "none"}, "notes_on_the_results": {"notes": ["Within 1.5 eV of the Fermi level the density of states, per eV and atom and averaged over about 0.1 eV, is highest (1.63) at −1.20 eV. It stays above half of that from −1.38 to −1.02 eV. Within 1.5 eV of the Fermi level it is lowest (0.32) at −0.50 eV."]}, "run_times": {"this_property": ["Our DFT code, r²SCAN single point with density of states, 2 runs (4 atoms, 10×10×10 k-mesh, 18×18×18 k-mesh for the density of states): 22 to 26 s each on 16 vCPUs (AMD EPYC).", "Of these, the runs added for the analysis of the shells (methods run: r²SCAN) used 6.9 vCPU-minutes.", "Of these, the runs added for the analysis of the Fermi level (methods run: r²SCAN) used 5.9 vCPU-minutes.", "A calculation may also rest on runs that weren't added for it."]}}